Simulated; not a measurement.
{"formula": "MgSb3", "space_group": "Pmm2", "property": "electric field gradients and quadrupole couplings", "method": {"name": "r²SCAN+rVV10", "program": "dft", "known_error": "In our tests on 74 crystals, 83 quadrupole couplings of various elements lay typically 10% from the measured ones, and within 25% four times in five, though small ones can be far off."}, "notes": ["The gradients are for atoms at rest. Vzz is the tensor's principal value of largest size. A coupling is the size of eQVzz/h, for the isotope's tabulated quadrupole moment Q (Stone, IAEA, INDC(NDS)-0833, 2021). A site's number counts its element's sites in the structure's order.", "Spin–orbit coupling is left out, which can move the gradients at and beside Sb. In our tests it moved some heavy elements' by next to nothing, and Bi's in Bi₂Se₃ by over half."], "caution": "Some of these results are doubtful; see the notes after them.", "structure": {"cell": {"a": 3.997, "b": 5.958, "c": 4.718}, "sites": [["Mg", "1a", 0, 0, 0], ["Sb", "1b", 0, 0.5, 0.0168], ["Sb", "1c", 0.5, 0, 0.49], ["Sb", "1d", 0.5, 0.5, 0.5926]], "relaxed_in": "r²SCAN+rVV10", "starting_structure": "a calculated one from the Alexandria database"}, "values": {"sites": {"Mg": {"Vzz_1e21_V_per_m2": 0.78, "asymmetry": 0.54, "isotope": "25Mg", "quadrupole_coupling_size_MHz": 3.74, "highest_NQR_line_MHz": 1.07}, "Sb1": {"Vzz_1e21_V_per_m2": -38.7, "asymmetry": 0.03, "Vzz_axis": "along b (towards a neighbouring Mg)", "isotope": "121Sb", "quadrupole_coupling_size_MHz": 508, "highest_NQR_line_MHz": 152}, "Sb2": {"Vzz_1e21_V_per_m2": -32.9, "asymmetry": 0.73, "Vzz_axis": "along c", "isotope": "121Sb", "quadrupole_coupling_size_MHz": 432, "highest_NQR_line_MHz": 119}, "Sb3": {"Vzz_1e21_V_per_m2": 4.27, "asymmetry": 0.39, "Vzz_axis": "along b (towards a neighbouring Sb)", "isotope": "121Sb", "quadrupole_coupling_size_MHz": 56.1, "highest_NQR_line_MHz": 16.4}}}, "ground_state": {"method": "r²SCAN+rVV10", "program": "dft", "energy_above_hull_meV_per_atom": 108, "magnetic_order": "none"}, "notes_on_the_results": {"notes": ["At Sb3, a coarser mesh of k-points changes the gradient by 12%.", "By Löwdin's projections, Sb1's p orbital along the axis of Vzz holds 1.63 electrons, and the two across it 1.02 each on average; Sb2's p orbital along the axis of Vzz holds 1.63 electrons, and the two across it 1.15 each on average; Sb3's p orbital along the axis of Vzz holds 1.04 electrons, and the two across it 1.05 each on average. These counts move charge from anions to cations, so they compare only between sites with like neighbours, and to about 0.03 electron. In our tests such counts followed large changes of a gradient, but not always those of about 10%.", "At Mg, a coarser mesh of k-points may change the gradient by up to a quarter, or by 0.04 × 10²¹ V/m² where it is small."]}, "run_times": {"this_property": ["r²SCAN+rVV10 single point with electric field gradients, 2 runs (4 atoms): 23 s (3,510 k-points) and 50 s (8,840 k-points) on 16 vCPUs (Intel Xeon).", "r²SCAN+rVV10 single point (4 atoms, 1,936 k-points): 20 s on 16 vCPUs (Intel Xeon).", "Together these used 25 vCPU-minutes."]}}